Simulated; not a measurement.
{"material": "monolayer HfSe₂ on Rh(111)", "family": "contacts to monolayer semiconductors", "design": {"channel": "HfSe2", "contact": "Rh", "face": null}, "system": "monolayer HfSe₂ on Rh(111)", "channel": "HfSe₂", "contact": "Rh", "contact_structure": "fcc", "contact_face": "(111)", "method": "One unstrained sheet on a slab of the contact, relaxed in r²SCAN+rVV10 by our DFT code, with 0.1 eV of Gaussian smearing, from a structure that the learned potential PET-MAD had chosen and relaxed. The free sheet's HSE06 band edges, with spin–orbit shifts from r²SCAN in VASP, are placed by the electrostatic potential at the sheet's innermost atoms. The values are the cells' weighted mean.", "check_against_measurements": {"summary": "Against published spectra of 18 monolayers on clean conductors (such as those of Bruix et al.), hole barriers were 0.20 eV off (root mean square, and 0.64 at worst), and the change from one channel to another 0.13 eV off, while three monolayer transistors' electron barriers (Xing et al. and Liu et al.) were 0.16 to 0.63 eV under the calculated ones. The change from one contact to another is much less sure: in those spectra it was 0.23 eV off, no better than predicting no change (0.20), and in devices, mostly of thicker flakes that were calculated as one sheet, it was 0.34 eV off against 0.42, a gain that rests on one laboratory's series, with only 5 of 14 large calculated changes measured at half their size or more. One more measured contact gave no result, as its relaxation didn't settle. A later comparison, with one spectrum each of MoSSe, WSSe, PtTe₂, phosphorene, arsenene and PbI₂ (such as that of Sakano et al.), was worse: their hole barriers were 0.38 eV off (0.73 for phosphorene), and a change of channel 0.41 eV, against 0.73 for predicting none. Beyond those, only the dichalcogenides of Mo and W, PtSe₂, InSe and GaSe were compared. The other properties, the metallic compounds and most of the other contacts weren't.", "properties": {"electron barrier": {"bar": "missed, with an error of 0.23 eV in a change of contact in spectra, against 0.20 for predicting no change, though it met the bar in devices and, over all the spectra, for a change of channel", "least_change_taken_as_resolved": "0.45 eV"}, "hole barrier": {"bar": "missed, with an error of 0.23 eV in a change of contact in spectra, against 0.20 for predicting no change, though it met the bar in devices and, over all the spectra, for a change of channel", "least_change_taken_as_resolved": "0.45 eV"}}, "failed": {"a barrier's change between two contacts, against spectra": "an error in a change of 0.23 eV, against a bar of 0.40 and 0.20 for predicting no change, though it beat that against devices"}}, "limits": "This is an ideal, clean and static contact to an undoped sheet, unlike a metal that is evaporated straight onto one. The free sheet's edges are moved rigidly, which leaves out the contact's screening of the gap and the mixing of their states. Barriers read from transistors can be far lower. Only pure Fe, Co and Ni have spin, and no charge density wave is looked for, though a contact's free top layer can relax into one. The sheet can shift one thin slab's work function by up to about 0.3 eV.", "caution": "Some of these results are doubtful; see the notes after them.", "definitions": "The electron barrier is the sheet's conduction edge less the Fermi level, and the hole barrier the Fermi level less its valence edge. The spacing is between the two facing planes of atoms. The work of separation parts the two without letting either relax.", "free_sheet": {"structure": "1T", "lattice_A": [3.754, 3.754], "ionisation_energy_eV": 5.908, "electron_affinity_eV": 4.772}, "values": {"electron_barrier_eV": 0.34, "hole_barrier_eV": 0.796, "work_function_of_slab_underside_eV": 5.175, "vacuum_level_change_on_adding_sheet_eV": -0.236, "rigid_work_of_separation_J_per_m2": 1.349, "spacing_between_outer_planes_A": 2.267}, "cells": [{"contact_thickness": "4 planes", "contact_strains": [0.0287, 0.0287], "area_A2": 85.45, "weight": 0.5, "values": {"electron_barrier_eV": 0.352, "hole_barrier_eV": 0.784, "work_function_of_slab_underside_eV": 5.148, "vacuum_level_change_on_adding_sheet_eV": -0.193, "rigid_work_of_separation_J_per_m2": 1.357, "spacing_between_outer_planes_A": 2.257}, "largest_force_eV_per_A": 0.033, "structure_from_learned_potential": {"cell_A": [[-1.877, 9.754, 0.0], [-7.509, -6.503, 0.0], [0.0, 0.0, 25.884]], "symbols": ["Hf", "Se", "Se", "Hf", "Se", "Se", "Hf", "Se", "Se", "Hf", "Se", "Se", "Hf", "Se", "Se", "Hf", "Se", "Se", "Hf", "Se", "Se", "Rh", "Rh", "Rh", "Rh", "Rh", "Rh", "Rh", "Rh", "Rh", "Rh", "Rh", "Rh", "Rh", "Rh", "Rh", "Rh", "Rh", "Rh", "Rh", "Rh", "Rh", "Rh", "Rh", "Rh", "Rh", "Rh", "Rh", "Rh", "Rh", "Rh", "Rh", "Rh", "Rh", "Rh", "Rh", "Rh", "Rh", "Rh", "Rh", "Rh", "Rh", "Rh", "Rh", "Rh", "Rh", "Rh", "Rh", "Rh", "Rh", "Rh", "Rh", "Rh"], "positions_A": [[-9.672, 0.241, 17.485], [-9.65, 2.497, 18.836], [-7.849, 1.237, 15.762], [-11.573, 3.5, 17.26], [-11.517, 5.659, 18.811], [-9.735, 4.567, 15.608], [-7.802, 3.504, 17.163], [-7.794, 5.634, 18.765], [-5.851, 4.561, 15.657], [-9.65, 6.739, 17.23], [-9.604, 8.86, 18.864], [-7.778, 7.869, 15.644], [-4.038, 3.455, 17.31], [-4.104, 5.629, 18.884], [-2.19, 4.649, 15.805], [-5.924, 6.737, 17.245], [-5.909, 8.894, 18.806], [-3.964, 7.788, 15.777], [-7.766, 10.006, 17.272], [-7.843, 12.175, 18.79], [-5.919, 11.083, 15.629], [0.011, 0.013, 13.374], [-1.13, 2.502, 13.381], [-2.736, 0.244, 13.374], [-4.345, -2.023, 13.383], [-5.92, -4.258, 13.343], [-2.302, 4.998, 13.389], [-3.894, 2.754, 13.38], [-5.5, 0.505, 13.372], [-7.072, -1.761, 13.383], [-3.477, 7.503, 13.385], [-5.065, 5.248, 13.376], [-6.661, 3.021, 13.374], [-8.234, 0.765, 13.383], [-8.086, 2.334, 11.25], [-7.364, -4.919, 11.25], [-1.444, -0.667, 11.25], [-4.91, 6.836, 11.25], [-6.498, 4.585, 11.25], [-1.011, 4.085, 11.25], [-2.599, 1.834, 11.25], [-4.188, -0.417, 11.25], [-5.776, -2.668, 11.25], [-2.166, 6.586, 11.25], [-3.754, 4.335, 11.25], [-5.343, 2.084, 11.25], [-6.931, -0.167, 11.25], [-6.787, 1.417, 9.109], [-7.942, 3.918, 9.109], [-2.022, 8.17, 9.109], [-3.61, 5.919, 9.109], [-5.198, 3.668, 9.109], [-7.22, -3.335, 9.109], [-1.3, 0.917, 9.109], [-2.888, -1.334, 9.109], [-4.476, -3.585, 9.109], [-8.375, -0.834, 9.109], [-2.455, 3.418, 9.109], [-4.043, 1.167, 9.109], [-5.632, -1.084, 9.109], [-5.487, 0.5, 7.0], [-6.642, 3.001, 7.0], [-8.231, 0.75, 7.0], [-2.31, 5.002, 7.0], [-3.899, 2.751, 7.0], [-5.92, -4.252, 7.0], [-9.386, 3.252, 7.0], [-3.466, 7.503, 7.0], [-5.054, 5.252, 7.0], [-7.076, -1.751, 7.0], [-1.155, 2.501, 7.0], [-2.744, 0.25, 7.0], [-4.332, -2.001, 7.0]]}, "structure_after_dft": {"cell_A": [[-1.877, 9.754, 0.0], [-7.509, -6.503, 0.0], [0.0, 0.0, 25.884]], "symbols": ["Hf", "Se", "Se", "Hf", "Se", "Se", "Hf", "Se", "Se", "Hf", "Se", "Se", "Hf", "Se", "Se", "Hf", "Se", "Se", "Hf", "Se", "Se", "Rh", "Rh", "Rh", "Rh", "Rh", "Rh", "Rh", "Rh", "Rh", "Rh", "Rh", "Rh", "Rh", "Rh", "Rh", "Rh", "Rh", "Rh", "Rh", "Rh", "Rh", "Rh", "Rh", "Rh", "Rh", "Rh", "Rh", "Rh", "Rh", "Rh", "Rh", "Rh", "Rh", "Rh", "Rh", "Rh", "Rh", "Rh", "Rh", "Rh", "Rh", "Rh", "Rh", "Rh", "Rh", "Rh", "Rh", "Rh", "Rh", "Rh", "Rh", "Rh"], "positions_A": [[-9.663, 0.2, 17.503], [-9.648, 2.474, 18.803], [-7.864, 1.187, 15.746], [-11.583, 3.455, 17.215], [-11.496, 5.624, 18.745], [-9.731, 4.512, 15.554], [-7.792, 3.457, 17.129], [-7.794, 5.598, 18.71], [-5.848, 4.502, 15.598], [-9.64, 6.703, 17.153], [-9.577, 8.802, 18.814], [-7.749, 7.84, 15.579], [-4.021, 3.39, 17.242], [-4.114, 5.562, 18.832], [-2.186, 4.641, 15.772], [-5.914, 6.692, 17.202], [-5.905, 8.842, 18.762], [-3.932, 7.734, 15.761], [-7.75, 9.975, 17.225], [-7.83, 12.138, 18.742], [-5.911, 11.022, 15.537], [0.007, 0.009, 13.391], [-1.126, 2.511, 13.404], [-2.746, 0.242, 13.402], [-4.346, -2.023, 13.407], [-5.917, -4.251, 13.347], [-2.294, 4.992, 13.39], [-3.886, 2.766, 13.4], [-5.499, 0.517, 13.403], [-7.078, -1.758, 13.392], [-3.489, 7.504, 13.392], [-5.063, 5.255, 13.382], [-6.657, 3.026, 13.401], [-8.23, 0.78, 13.389], [-8.086, 2.334, 11.252], [-7.364, -4.919, 11.252], [-1.444, -0.667, 11.252], [-4.91, 6.836, 11.252], [-6.498, 4.585, 11.252], [-1.011, 4.085, 11.252], [-2.599, 1.834, 11.252], [-4.188, -0.417, 11.252], [-5.776, -2.668, 11.252], [-2.166, 6.586, 11.252], [-3.754, 4.335, 11.252], [-5.343, 2.084, 11.252], [-6.931, -0.167, 11.252], [-6.787, 1.417, 9.134], [-7.942, 3.918, 9.134], [-2.022, 8.17, 9.134], [-3.61, 5.919, 9.134], [-5.198, 3.668, 9.134], [-7.22, -3.335, 9.134], [-1.3, 0.917, 9.134], [-2.888, -1.334, 9.134], [-4.476, -3.585, 9.134], [-8.375, -0.834, 9.134], [-2.455, 3.418, 9.134], [-4.043, 1.167, 9.134], [-5.632, -1.084, 9.134], [-5.487, 0.5, 7.024], [-6.642, 3.001, 7.024], [-8.231, 0.75, 7.024], [-2.31, 5.002, 7.024], [-3.899, 2.751, 7.024], [-5.92, -4.252, 7.024], [-9.386, 3.252, 7.024], [-3.466, 7.503, 7.024], [-5.054, 5.252, 7.024], [-7.076, -1.751, 7.024], [-1.155, 2.501, 7.024], [-2.744, 0.25, 7.024], [-4.332, -2.001, 7.024]]}}, {"contact_thickness": "5 planes", "contact_strains": [0.0287, 0.0287], "area_A2": 85.45, "weight": 0.5, "values": {"electron_barrier_eV": 0.327, "hole_barrier_eV": 0.809, "work_function_of_slab_underside_eV": 5.201, "vacuum_level_change_on_adding_sheet_eV": -0.278, "rigid_work_of_separation_J_per_m2": 1.34, "spacing_between_outer_planes_A": 2.277}, "largest_force_eV_per_A": 0.021, "structure_from_learned_potential": {"cell_A": [[-1.877, 9.754, 0.0], [-7.509, -6.503, 0.0], [0.0, 0.0, 28.051]], "symbols": ["Hf", "Se", "Se", "Hf", "Se", "Se", "Hf", "Se", "Se", "Hf", "Se", "Se", "Hf", "Se", "Se", "Hf", "Se", "Se", "Hf", "Se", "Se", "Rh", "Rh", "Rh", "Rh", "Rh", "Rh", "Rh", "Rh", "Rh", "Rh", "Rh", "Rh", "Rh", "Rh", "Rh", "Rh", "Rh", "Rh", "Rh", "Rh", "Rh", "Rh", "Rh", "Rh", "Rh", "Rh", "Rh", "Rh", "Rh", "Rh", "Rh", "Rh", "Rh", "Rh", "Rh", "Rh", "Rh", "Rh", "Rh", "Rh", "Rh", "Rh", "Rh", "Rh", "Rh", "Rh", "Rh", "Rh", "Rh", "Rh", "Rh", "Rh", "Rh", "Rh", "Rh", "Rh", "Rh", "Rh", "Rh", "Rh", "Rh", "Rh", "Rh", "Rh", "Rh"], "positions_A": [[-9.676, 0.237, 19.65], [-9.652, 2.492, 21.003], [-7.853, 1.235, 17.928], [-11.575, 3.496, 19.428], [-11.52, 5.657, 20.979], [-9.739, 4.565, 17.777], [-7.804, 3.502, 19.33], [-7.797, 5.632, 20.93], [-5.853, 4.56, 17.822], [-9.654, 6.738, 19.398], [-9.609, 8.858, 21.032], [-7.783, 7.868, 17.812], [-4.04, 3.455, 19.476], [-4.107, 5.628, 21.051], [-2.193, 4.647, 17.97], [-5.927, 6.735, 19.412], [-5.913, 8.892, 20.974], [-3.967, 7.787, 17.942], [-7.771, 10.004, 19.44], [-7.846, 12.173, 20.957], [-5.921, 11.081, 17.798], [0.011, 0.014, 15.538], [-1.13, 2.501, 15.543], [-2.735, 0.244, 15.534], [-4.344, -2.024, 15.544], [-5.92, -4.259, 15.504], [-2.302, 4.998, 15.554], [-3.894, 2.754, 15.542], [-5.5, 0.504, 15.533], [-7.071, -1.763, 15.547], [-3.476, 7.502, 15.551], [-5.066, 5.247, 15.541], [-6.661, 3.021, 15.535], [-8.234, 0.765, 15.548], [-8.086, 2.334, 13.427], [-7.364, -4.919, 13.427], [-1.444, -0.667, 13.427], [-4.91, 6.836, 13.427], [-6.498, 4.585, 13.427], [-1.011, 4.085, 13.427], [-2.599, 1.834, 13.427], [-4.188, -0.417, 13.427], [-5.776, -2.668, 13.427], [-2.166, 6.586, 13.427], [-3.754, 4.335, 13.427], [-5.343, 2.084, 13.427], [-6.931, -0.167, 13.427], [-6.787, 1.417, 11.257], [-7.942, 3.918, 11.257], [-2.022, 8.17, 11.257], [-3.61, 5.919, 11.257], [-5.198, 3.668, 11.257], [-7.22, -3.335, 11.257], [-1.3, 0.917, 11.257], [-2.888, -1.334, 11.257], [-4.476, -3.585, 11.257], [-8.375, -0.834, 11.257], [-2.455, 3.418, 11.257], [-4.043, 1.167, 11.257], [-5.632, -1.084, 11.257], [-5.487, 0.5, 9.098], [-6.642, 3.001, 9.098], [-8.231, 0.75, 9.098], [-2.31, 5.002, 9.098], [-3.899, 2.751, 9.098], [-5.92, -4.252, 9.098], [-9.386, 3.252, 9.098], [-3.466, 7.503, 9.098], [-5.054, 5.252, 9.098], [-7.076, -1.751, 9.098], [-1.155, 2.501, 9.098], [-2.744, 0.25, 9.098], [-4.332, -2.001, 9.098], [-4.188, -0.417, 7.0], [-5.343, 2.084, 7.0], [-6.931, -0.167, 7.0], [-1.011, 4.085, 7.0], [-2.599, 1.834, 7.0], [-6.498, 4.585, 7.0], [-8.086, 2.334, 7.0], [-2.166, 6.586, 7.0], [-3.754, 4.335, 7.0], [-5.776, -2.668, 7.0], [-7.364, -4.919, 7.0], [-1.444, -0.667, 7.0], [-4.91, 6.836, 7.0]]}, "structure_after_dft": {"cell_A": [[-1.877, 9.754, 0.0], [-7.509, -6.503, 0.0], [0.0, 0.0, 28.051]], "symbols": ["Hf", "Se", "Se", "Hf", "Se", "Se", "Hf", "Se", "Se", "Hf", "Se", "Se", "Hf", "Se", "Se", "Hf", "Se", "Se", "Hf", "Se", "Se", "Rh", "Rh", "Rh", "Rh", "Rh", "Rh", "Rh", "Rh", "Rh", "Rh", "Rh", "Rh", "Rh", "Rh", "Rh", "Rh", "Rh", "Rh", "Rh", "Rh", "Rh", "Rh", "Rh", "Rh", "Rh", "Rh", "Rh", "Rh", "Rh", "Rh", "Rh", "Rh", "Rh", "Rh", "Rh", "Rh", "Rh", "Rh", "Rh", "Rh", "Rh", "Rh", "Rh", "Rh", "Rh", "Rh", "Rh", "Rh", "Rh", "Rh", "Rh", "Rh", "Rh", "Rh", "Rh", "Rh", "Rh", "Rh", "Rh", "Rh", "Rh", "Rh", "Rh", "Rh", "Rh"], "positions_A": [[-9.668, 0.207, 19.678], [-9.647, 2.484, 20.974], [-7.875, 1.186, 17.918], [-11.584, 3.454, 19.389], [-11.498, 5.625, 20.923], [-9.743, 4.518, 17.728], [-7.792, 3.464, 19.29], [-7.8, 5.6, 20.884], [-5.838, 4.522, 17.783], [-9.647, 6.709, 19.332], [-9.577, 8.808, 20.988], [-7.752, 7.844, 17.758], [-4.017, 3.401, 19.424], [-4.118, 5.569, 21.014], [-2.191, 4.651, 17.948], [-5.918, 6.702, 19.388], [-5.912, 8.857, 20.939], [-3.933, 7.734, 17.937], [-7.759, 9.985, 19.397], [-7.836, 12.146, 20.912], [-5.915, 11.034, 17.708], [0.007, 0.007, 15.549], [-1.123, 2.518, 15.554], [-2.739, 0.238, 15.554], [-4.342, -2.03, 15.556], [-5.917, -4.252, 15.491], [-2.296, 4.991, 15.559], [-3.886, 2.773, 15.556], [-5.508, 0.511, 15.556], [-7.08, -1.76, 15.551], [-3.49, 7.504, 15.56], [-5.065, 5.25, 15.543], [-6.665, 3.023, 15.545], [-8.232, 0.777, 15.555], [-8.086, 2.334, 13.424], [-7.364, -4.919, 13.424], [-1.444, -0.667, 13.424], [-4.91, 6.836, 13.424], [-6.498, 4.585, 13.424], [-1.011, 4.085, 13.424], [-2.599, 1.834, 13.424], [-4.188, -0.417, 13.424], [-5.776, -2.668, 13.424], [-2.166, 6.586, 13.424], [-3.754, 4.335, 13.424], [-5.343, 2.084, 13.424], [-6.931, -0.167, 13.424], [-6.787, 1.417, 11.268], [-7.942, 3.918, 11.268], [-2.022, 8.17, 11.268], [-3.61, 5.919, 11.268], [-5.198, 3.668, 11.268], [-7.22, -3.335, 11.268], [-1.3, 0.917, 11.268], [-2.888, -1.334, 11.268], [-4.476, -3.585, 11.268], [-8.375, -0.834, 11.268], [-2.455, 3.418, 11.268], [-4.043, 1.167, 11.268], [-5.632, -1.084, 11.268], [-5.487, 0.5, 9.121], [-6.642, 3.001, 9.121], [-8.231, 0.75, 9.121], [-2.31, 5.002, 9.121], [-3.899, 2.751, 9.121], [-5.92, -4.252, 9.121], [-9.386, 3.252, 9.121], [-3.466, 7.503, 9.121], [-5.054, 5.252, 9.121], [-7.076, -1.751, 9.121], [-1.155, 2.501, 9.121], [-2.744, 0.25, 9.121], [-4.332, -2.001, 9.121], [-4.188, -0.417, 7.018], [-5.343, 2.084, 7.018], [-6.931, -0.167, 7.018], [-1.011, 4.085, 7.018], [-2.599, 1.834, 7.018], [-6.498, 4.585, 7.018], [-8.086, 2.334, 7.018], [-2.166, 6.586, 7.018], [-3.754, 4.335, 7.018], [-5.776, -2.668, 7.018], [-7.364, -4.919, 7.018], [-1.444, -0.667, 7.018], [-4.91, 6.836, 7.018]]}}], "notes_on_the_results": {"notes": ["the sheet is chemically bound, by over 1 J/m², so mixed states may lie in its gap, and the barriers only say where the free sheet's edges would lie"]}, "run_times": ["starting structure from the learned potential PET-MAD, 2 runs (73 to 86 atoms): 41 to 46 s each on 16 vCPUs (AMD EPYC).", "r²SCAN+rVV10 relaxation in our DFT code, 2 runs (73 to 86 atoms): 458 to 590 s each on 16 vCPUs (AMD EPYC).", "r²SCAN+rVV10 single point in our DFT code, 2 runs (73 to 86 atoms): 104 to 190 s each on 60 vCPUs (AMD EPYC, Intel Xeon).", "r²SCAN+rVV10 single points on the whole and its two parts in our DFT code, 2 runs (73 to 86 atoms): 160 to 200 s each on 16 vCPUs (AMD EPYC)."]}